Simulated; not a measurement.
{"step": "AlClI* → AlI* + Cl*", "face": "IrAl(110)", "about": "Part of a network of reactions for the thermal atomic layer deposition of IrAl on itself. The slab was cut from the crystal at rev-vdW-DF2's lattice (a = 3.006 Å), and is 6.5 Å thick, with its lowest 50% of atoms held and Al and Ir outermost. In rev-vdW-DF2 it had the lowest surface energy, by only 1 to 3%, of 8 endings of 5 low-index faces that aren't polar, each in its smallest cell, at chemical potentials midway between those of the film's equilibria with its two neighbouring solids. In rev-vdW-DF2's tests of this slab with Cl, CO and an adatom, a finer k-mesh than the energies' moved an energy of adsorption by up to 0.04 eV (2.2%), a wider cell (where the site was the same) by 0.02 eV (1.0%), and more held layers by 0.08 eV (4.1%), where the percentages are of those energies' mean size.", "method": "Plane-wave PAW DFT in our DFT code. rev-vdW-DF2 made the structures and vibrations, from starts that learned potentials proposed, and r²SCAN+rVV10, optB88-vdW and RPBE are single points on those structures. optB88-vdW is close kin to rev-vdW-DF2, so their agreement shows little, and RPBE has no dispersion, so it binds large fragments too weakly. A star marks what is adsorbed. Each fragment is alone in its cell on a clean face, where a film that grows is crowded and rough. Energies are electronic, with no zero-point energy unless they say so. The slab is Al32Ir32, with its lowest 32 atoms held, in a cell of 1.02 nm² by 25 Å, with a dipole correction. Its k-mesh is 2×2 shifted for structures and 3×3 for energies, which are extrapolated from a Gaussian smearing of 0.2 eV. Each energy had a search for lower electronic states. rev-vdW-DF2's also tested for a magnet, and the other methods have spin only where it found one. Wavenumbers are with the slab held still, so by the reduced mass the stretch of a bond to one of its atoms is too low, by up to about half where that atom is much the lighter. Reactants and products are each at their lowest found, and apart, from runs that aren't among those timed here. Atoms count as bonded within 1.22 times the sum of their covalent radii plus 0.1 Å, and hollows of different stacking aren't told apart.", "search": "The learned potential PET-MAD began 18 scans and 40 guesses with the bonds half made, and refined the lowest, which it also tried at 24 other places. Another learned potential climbed from 32 copies of the lowest tops. DFT tried 1 of the lowest paths, and a lower one may exist. Moves between sites and conformers are taken to be faster than the step. One calculator jumped between all these structures, which is the likely cause of any warning on its trajectory's energy.", "known_errors": ["Against 15 barriers of small molecules on Ru, Rh, Ir and NiAl, derived from measurements (three are those of functionals that match molecular beams, one of them RPBE), the mean absolute error was 0.41 eV (46% of the mean size) in rev-vdW-DF2, 0.50 (55%) in r²SCAN+rVV10, 0.35 (39%) in optB88-vdW and 0.16 (18%) in RPBE. On average rev-vdW-DF2 put the 7 from the gas 0.56 eV (77%) too low, the 5 splittings on the surface 0.29 eV (31%) too low and the 3 recombinations 0.28 eV (22%) too high. In rev-vdW-DF2, 29 differences between them of over 0.2 eV (0.87 on average) were 58% off, and 86% had the right sign. So rev-vdW-DF2 missed our pass mark (0.2 eV and 25%, with differences under 50% off and 85% right in sign). RPBE met it. Trends between faces are barely tested. No measured case had a halogen, a precursor or a large ligand, or was on Mo or a silicide.", "In all 26 whole reactions that were checked against tabulated enthalpies (of metal halides, carbonyls and RuO₄), all four methods put the way from the gaseous precursor to the film too far uphill, by a mean 1.6 to 1.9 eV a molecule (47% to 57% of the mean size). Their spread doesn't show this error, and how it's shared among the steps is unknown.", "A random 162 steps were searched again on PET-MAD alone, about three times as hard and from another seed. In rev-vdW-DF2 its top was over 0.1 eV lower (about 14% of a typical barrier) in 24, and that much higher in 11. Only 10 of the lower ones were converged saddles that lead to the products, and those were at most 0.5 eV lower.", "As a test of the program alone, VASP made r²SCAN+rVV10 single points on the same structures for 1099 steps of smaller fragments without spin. Its barriers differed from our DFT code's by a mean 0.004 eV (0.6% of their mean size), and by at most 0.03."], "outcome": "The top is a saddle that was converged on DFT's forces, with a negative curvature along its mode. DFT relaxations from its two sides gave the structures before and after it. Those could stop at 0.05 eV/Å, so either may be a shelf and no true minimum.", "top_above_the_reactants_eV": {"r²SCAN+rVV10": 0.75, "optB88-vdW": 0.78, "RPBE": 0.81}, "reaction_energy_eV": {"rev-vdW-DF2": 0.31, "r²SCAN+rVV10": 0.3, "optB88-vdW": 0.32, "RPBE": 0.29, "range": "0.03 eV, 10% of their mean size (0.02 eV without RPBE)", "signs": "agree"}, "rates": {"about": "By transition-state theory, at kT/h over the highest in free energy of the top and the two sides, with no tunnelling, diffusion or count of equivalent paths. Where two fragments meet, a constant is per site, and is to be multiplied by both coverages. The adsorbate's atoms vibrate harmonically on a rigid slab, with imaginary modes and those under 50 cm⁻¹ raised to that, which understates the entropy of what is loosely bound.", "°C": [200, 300, 400], "forward": {"rev-vdW-DF2_zero_point_change_to_the_top_eV": -0.01, "rev-vdW-DF2_prefactor_over_the_top_at_300_°C_per_s": "1.0e+12", "log10_rate_constant_per_s": {"rev-vdW-DF2": [3.8, 5.3, 6.3], "r²SCAN+rVV10": [4.1, 5.4, 6.4], "optB88-vdW": [3.7, 5.2, 6.2], "RPBE": [3.4, 4.9, 6.0], "range": [0.7, 0.5, 0.4], "range_without_RPBE": [0.4, 0.2, 0.2]}}, "backward": {"rev-vdW-DF2_zero_point_change_to_the_top_eV": 0.0, "rev-vdW-DF2_prefactor_over_the_top_at_300_°C_per_s": "1.5e+12", "log10_rate_constant_per_s": {"rev-vdW-DF2": [7.3, 8.2, 8.8], "r²SCAN+rVV10": [7.4, 8.3, 8.9], "optB88-vdW": [7.3, 8.2, 8.8], "RPBE": [6.7, 7.6, 8.3], "range": [0.7, 0.7, 0.6], "range_without_RPBE": [0.1, 0.1, 0.1]}}}, "in_rev-vdW-DF2": {"apart": {"AlClI*": "Al to 2 Al and 1 Ir; I to 1 Ir", "AlI*": "Al to 2 Al and 2 Ir", "Cl*": "Cl to 2 Al and 1 Ir"}, "along_the_path": {"before": {"eV_against_the_top_on_the_structures_mesh": -0.39, "parting_Al1–Cl2_Å": 2.25, "bonded": "Al to 1 Ir; Cl to 1 Ir"}, "top": {"eV_against_the_top_on_the_structures_mesh": 0.0, "parting_Al1–Cl2_Å": 3.17, "bonded": "Al to 2 Al and 2 Ir; Cl to 1 Al and 1 Ir"}, "after": {"eV_against_the_top_on_the_structures_mesh": -0.54, "parting_Al1–Cl2_Å": 5.08, "bonded": "Al to 2 Al and 2 Ir; Cl to 1 Al and 1 Ir"}}, "at_the_top": {"bonds_to_the_slab_Å": {"Al1–Ir(s)": [2.36, 2.6], "Al1–Al(s)": [2.83, 3.02], "Cl2–Al(s)": [2.34], "Cl2–Ir(s)": [2.58]}, "own_bonds_Å": {"Al1–I3": 2.47}, "bader_charge_e": 0.48, "bader_charges_e": {"Al1": 1.79, "Cl2": -0.63, "I3": -0.68}, "work_function_eV": {"clean": 5.22, "with_it": 5.15}, "d_band_centre_of_the_bonded_atoms_when_clean_eV": -1.69, "largest_move_of_a_slab_atom_Å": 0.21, "wavenumbers_cm-1": "29i 18 37 102 129 150 179 222 469", "structure_Å": "Al1 0.00 0.00 1.81; Cl2 0.81 3.07 1.94; I3 0.28 -0.01 4.27; Al(s) -1.78 1.52 -0.11; Al(s) 1.84 -0.99 -0.10; Ir(s) 1.01 1.48 -0.08; Ir(s) -0.86 -0.95 -0.17; Al(s) -0.05 4.05 -0.01"}}, "run_times": ["a search for a fragment's poses with the learned potential PET-MAD (67 atoms): 249 s on 16 vCPUs (Intel Xeon).", "a search for a step's saddles with the learned potential PET-MAD (67 atoms): 2,680 s on 16 vCPUs (Intel Xeon).", "rev-vdW-DF2 search for a saddle and its ends in our DFT code, with the learned potential PET-MAD choosing the steps, 2 runs (67 atoms): 844 to 934 s each on 16 vCPUs (Intel Xeon).", "rev-vdW-DF2 relaxation of a slab in our DFT code (64 atoms): 18 s on 16 vCPUs (AMD EPYC).", "rev-vdW-DF2 single point on a slab in our DFT code, with a search for lower electronic states, 3 runs (64 to 67 atoms): 13 to 522 s each on 16 vCPUs (AMD EPYC, Intel Xeon).", "r²SCAN+rVV10 single point on a slab in our DFT code, with a search for lower electronic states, 2 runs (64 to 67 atoms): 79 to 91 s each on 16 vCPUs (AMD EPYC).", "optB88-vdW single point on a slab in our DFT code, with a search for lower electronic states, 2 runs (64 to 67 atoms): 30 to 109 s each on 16 vCPUs (AMD EPYC).", "RPBE single point on a slab in our DFT code, with a search for lower electronic states, 2 runs (64 to 67 atoms): 19 to 29 s each on 16 vCPUs (AMD EPYC).", "searches for saddles and their ends with a learned potential, and not DFT (67 atoms): 4 s on one shared H100.", "rev-vdW-DF2 force constants of an adsorbate by finite differences in our DFT code (67 atoms): 193 s on 16 vCPUs (AMD EPYC)."]}